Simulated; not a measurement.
{"formula": "Y2Au12Si7", "space_group": "P-3", "property": "Bader charges", "method": {"name": "r²SCAN, with Bader's analysis of the density", "program": "our DFT code", "known_error": "In our tests on over 100 crystals, our DFT code's and VASP's mean charges of an element differed by 0.01 e in the median, and by about 0.3 e at most, in perchlorates, where our DFT code's match a calculation with all the electrons."}, "notes": ["Sites are numbered by element in the order of the structure's list, and are given only where an element's atoms differ by 0.05 e or more.", "A Bader charge is not an oxidation state: in a salt it's usually smaller, and in an alloy it also counts how the atoms share the space.", "Our own script averages the atoms' charges, and gives any maximum of the density on a bond between two like atoms of a non-metal or metalloid to those atoms.", "Electrons between the atoms, as in an electride, count as an atom's unless the density has a maximum there.", "The values leave out spin–orbit coupling."], "structure": {"cell": {"a": 10.093, "c": 4.297}, "sites": [["Y", "2d", "1/3", "2/3", 0.257], ["Au", "6g", 0.078, 0.4631, 0.7443], ["Au", "6g", 0.1259, 0.2666, 0.2849], ["Si", "1a", 0, 0, 0], ["Si", "6g", 0.1127, 0.7166, 0.78]], "relaxed_in": "r²SCAN", "starting_structure": "a calculated one from the Alexandria database"}, "values": {"mean_charges_e": {"Y": 1.85, "Au": -0.75, "Si": 0.76}, "charges_of_unlike_sites_e": {"Au1": -0.91, "Au2": -0.6, "Si1": 0.64, "Si2": 0.78}, "mean_basin_volumes_Å3": {"Y": 15.9, "Au": 21.5, "Si": 12.7}}, "ground_state": {"method": "r²SCAN", "program": "our DFT code", "energy_above_hull_meV_per_atom": 100, "magnetic_order": "none"}, "run_times": {"this_property": ["Our DFT code, r²SCAN single point with Bader charges (21 atoms, 300 k-points): 50 s on 16 vCPUs (Intel Xeon)."]}}